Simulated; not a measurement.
{"formula": "Zr2Co2Si", "space_group": "Cmmm", "property": "Bader charges", "method": {"name": "r²SCAN, with Bader's analysis of the density", "program": "our DFT code", "known_error": "In our tests on over 100 crystals, our DFT code's and VASP's mean charges of an element differed by 0.01 e in the median, and by about 0.3 e at most, in perchlorates, where our DFT code's match a calculation with all the electrons."}, "notes": ["A Bader charge is not an oxidation state: in a salt it's usually smaller, and in an alloy it also counts how the atoms share the space.", "Our own script averages the atoms' charges, and gives any maximum of the density on a bond between two like atoms of a non-metal or metalloid to those atoms.", "Electrons between the atoms, as in an electride, count as an atom's unless the density has a maximum there.", "The remaining notes are on the crystal's structure and ground state.", "r²SCAN puts the magnetic metals Cr, Fe and Co too low in energy beside many of their compounds, so one that has been made can seem unstable, most of all where that element is among its competing phases.", "r²SCAN can give a metal moments that are too large, or that the real one lacks, and can choose the wrong order."], "caution": "The crystal's structure or ground state is in some doubt; see the notes after the results.", "structure": {"cell": {"a": 4.01, "b": 12.432, "c": 3.21}, "sites": [["Zr", "4i", 0, 0.1367, 0], ["Co", "4j", 0, 0.3169, 0.5], ["Si", "2c", 0.5, 0, 0.5]], "relaxed_in": "r²SCAN", "starting_structure": "a guess, made by putting other elements into a structure that a learned potential had relaxed, and scaling its cell"}, "values": {"mean_charges_e": {"Zr": 1.44, "Co": -1.09, "Si": -0.7}, "mean_basin_volumes_Å3": {"Zr": 14.3, "Co": 15.5, "Si": 20.4}}, "ground_state": {"method": "r²SCAN", "program": "our DFT code", "energy_above_hull_meV_per_atom": 231, "magnetic_order": "antiferromagnetic"}, "notes_on_the_results": {"notes": ["The remaining notes are on the crystal's structure and ground state.", "Another structure of this formula, one from Alexandria in space group C2/c, lies 126 meV per atom below the crystal."]}, "run_times": {"this_property": ["Our DFT code, r²SCAN single point with Bader charges (10 atoms, 540 k-points, spin-polarised): 27 s on 16 vCPUs (AMD EPYC)."]}}